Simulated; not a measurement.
{"formula": "Ca0.108Sr0.892O", "space_group": "Fm-3m", "property": "random alloy", "of": {"alloy": "Ca1-xSrxO", "x": 0.892}, "method": {"name": "r²SCAN on a special quasirandom cell of 130 atoms, at 0 K and without the entropy of mixing; the gap is HSE06's without spin–orbit coupling, self-consistent on one k-point, plus what a dense mesh adds in the end members, and with degenerate band edges averaged", "program": "The DFT code, and icet 4.0 for the arrangement", "known_error": "In our tests on four oxides of alkali or alkaline-earth metals to which it gave over 4 eV, HSE06 was 1.0 to 1.7 eV narrower than the measured band gap; in 15 alloys, mostly of tetrahedral semiconductors, its bowing was 0.2 eV off on average."}, "notes": ["The gap with spin–orbit coupling is HSE06's, less the 0.02 eV that the coupling takes from the end members' gaps in r²SCAN, in proportion.", "The distances are means over each shared site's 6 nearest atoms.", "The formation energy is relative to fcc Ca, fcc Sr (ferromagnetic in r²SCAN, unlike the real metal; the moments lower that metal by about 8 meV per Sr atom) and O₂ molecules.", "In hindsight, the tests on four oxides probably overstate HSE06's error by about a fifth, since for Li₂O and CaO they set its indirect gap against a measured one that is probably direct. With its direct gaps for those two, HSE06 is about 0.8 to 1.35 eV too narrow."], "values": {"band_gap_eV": 4.83, "band_gap_with_spin_orbit_eV": 4.81, "gap_type": "indirect", "valence_top_at": "Γ", "conduction_bottom_at": "X", "least_direct_gap_eV": 4.95, "bowing_at_this_x_eV": 0.21, "end_members_gaps_in_this_structure_eV": {"CaO": 5.31, "SrO": 4.79}, "mixing_energy_meV_per_atom": 11.6, "interaction_parameter_eV_per_shared_site": 0.242, "formation_energy_eV_per_atom": -2.99, "density_g_per_cm3": 4.86, "volume_Å3_per_atom": 16.81, "volume_above_vegards_law_percent": 0.2, "mean_nearest_neighbour_distances_Å": {"Ca–O": 2.49, "Sr–O": 2.57}}, "structure": {"cell": {"a": 5.124}, "sites": [[{"Ca": 0.108, "Sr": 0.892}, "4a", 0, 0, 0], ["O", "4b", 0.5, 0.5, 0.5]], "relaxed_in": "r²SCAN", "starting_structure": "one between the relaxed CaO and SrO, both begun in the structure of CaO, which is a measured one from the Crystallography Open Database"}, "ground_state": {"method": "r²SCAN", "program": "dft", "energy_above_hull_meV_per_atom": 12}, "notes_on_the_results": {"notes": ["The structure is the supercell's average, in CaO's symmetry, and the atoms lie up to 0.12 Å from its sites. A learned potential took the relaxation's first steps, and DFT finished it."]}, "run_times": {"this_property": ["r²SCAN single point, 3 runs (2 atoms): from 3 s (7×7×7 k-mesh, spin-polarised) to 5 s (520 k-points) on 4 vCPUs, summing to 12 s.", "r²SCAN relaxation (2 atoms, 7×7×7 k-mesh, 4 steps): 5 s on 4 vCPUs (Intel Xeon).", "r²SCAN single point with band energies, 3 runs (2 atoms): from 2 s (7×7×7 k-mesh, bands at 73 k-points) to 4 s (65 k-points, bands at 2 k-points) on 4 vCPUs, summing to 10 s.", "The learned potential PET-MAD, first guess at the structure, which DFT may not use (2 atoms): 10 s on 4 vCPUs (AMD EPYC).", "r²SCAN single point, 3 runs (2 atoms): from 4 s (7×7×7 k-mesh, spin-polarised) to 5 s (520 k-points) on 4 vCPUs (AMD EPYC), summing to 13 s.", "r²SCAN relaxation (2 atoms, 7×7×7 k-mesh, 5 steps): 5 s on 4 vCPUs (AMD EPYC).", "r²SCAN relaxation (130 atoms, 2×2×2 k-mesh, 5 steps): 1.7 min on 16 vCPUs (AMD EPYC).", "r²SCAN single point with band energies, 4 runs (2 atoms): from 3 s (7×7×7 k-mesh, bands at 12 k-points) to 5 s (7×7×7 k-mesh, bands at 68 k-points) on 4 vCPUs (AMD EPYC), summing to 15 s.", "r²SCAN single point with band energies (130 atoms, 1 k-point, bands at 4 k-points): 37 s on 16 vCPUs (AMD EPYC).", "The learned potential PET-MAD, relaxations of the shaken end members, with the choice of their supercell (130 atoms): 39 s on 4 vCPUs (AMD EPYC).", "HSE06 single point with band energies, 2 runs (2 atoms, bands at 2 k-points): 5 s (6×6×6 k-mesh) and 6 s (65 k-points) on 16 vCPUs (AMD EPYC).", "HSE06 single point with band energies, 2 runs (2 atoms, bands at 2 k-points): 5 s (5×5×5 k-mesh) and 5 s (65 k-points) on 16 vCPUs (AMD EPYC).", "icet and the learned potential PET-MAD, search for a special quasirandom structure, and its relaxation to start DFT from (130 atoms): 27 s on 4 vCPUs (Intel Xeon).", "r²SCAN+SOC single point with band energies (2 atoms, 65 k-points, bands at 2 k-points): 4 s on 4 vCPUs (AMD EPYC).", "r²SCAN+SOC single point with band energies (2 atoms, 65 k-points, bands at 2 k-points): 5 s on 4 vCPUs (AMD EPYC).", "HSE06 single point with unfolded bands (130 atoms, 1 k-point, bands at 2 k-points): 16 min on 32 vCPUs (AMD EPYC).", "Together these used 9.4 vCPU-hours.", "Its runs, timed or not, include those on its pure end members."]}}